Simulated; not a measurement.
{"formula": "C7H4FeN3O2S2", "space_group": "P-1", "property": "electric field gradients and quadrupole couplings", "method": {"name": "r²SCAN+rVV10", "program": "dft", "known_error": "In our tests on 74 crystals, none a known magnet or with a U, 83 quadrupole couplings lay typically 10% from the measured ones, but small ones can be far off, and in four salts with nearly degenerate d orbitals Fe's Mössbauer splittings were mostly 1.6 to 3 times too large."}, "notes": ["The gradients are for atoms at rest. Vzz is the tensor's principal value of largest size. A coupling is the size of eQVzz/h, for the isotope's tabulated quadrupole moment Q (Stone, IAEA, INDC(NDS)-0833, 2021). A site's number counts its element's sites in the structure's order.", "The gradients are those of the magnetic state, whose order, uneven filling of the orbitals or slight distortion can give a site a gradient or an asymmetry that the structure's symmetry forbids. Where it makes a site's atoms differ, the largest is given. An NQR line leaves out the hyperfine field of that order, which would split it.", "Our tests had no ²H, and no ¹⁴N in a molecule. Where water or a CH₃, NH₃ or NH₄ group turns, a measured coupling is an average, and can be far smaller.", "The remaining notes are on the crystal's structure and ground state.", "Without a U, the gap in r²SCAN+rVV10 of a compound with moments on an open d shell can be several times too narrow.", "r²SCAN+rVV10 can choose the wrong magnetic order, or give one to a crystal that really has none."], "caution": "Some of these results are doubtful; see the notes after them.", "values": {"sites": {"Fe": {"Vzz_1e21_V_per_m2": -5.73, "asymmetry": 0.78}, "C1": {"Vzz_1e21_V_per_m2": -1.45, "asymmetry": 0.7}, "C2": {"Vzz_1e21_V_per_m2": -2.39, "asymmetry": 0.05}, "C3": {"Vzz_1e21_V_per_m2": 2.56, "asymmetry": 0.34}, "C4": {"Vzz_1e21_V_per_m2": -2.38, "asymmetry": 0.15}, "C5": {"Vzz_1e21_V_per_m2": 2.87, "asymmetry": 0.05}, "C6": {"Vzz_1e21_V_per_m2": 2.88, "asymmetry": 0.06}, "C7": {"Vzz_1e21_V_per_m2": 2.37, "asymmetry": 0.33}, "O1": {"Vzz_1e21_V_per_m2": 9.2, "asymmetry": 0.17, "isotope": "17O", "quadrupole_coupling_size_MHz": 5.69, "highest_NQR_line_MHz": 1.7}, "O2": {"Vzz_1e21_V_per_m2": 8.58, "asymmetry": 0.22, "isotope": "17O", "quadrupole_coupling_size_MHz": 5.31, "highest_NQR_line_MHz": 1.58}, "N1": {"Vzz_1e21_V_per_m2": 3.9, "asymmetry": 0.9, "Vzz_axis": "at 34° to its shortest bond (to C)", "isotope": "14N", "quadrupole_coupling_size_MHz": 1.93, "highest_NQR_line_MHz": 1.88}, "N2": {"Vzz_1e21_V_per_m2": -1.58, "asymmetry": 0.7, "Vzz_axis": "at 20° to its shortest bond (to O)", "isotope": "14N", "quadrupole_coupling_size_MHz": 0.781, "highest_NQR_line_MHz": 0.722}, "N3": {"Vzz_1e21_V_per_m2": -2.01, "asymmetry": 0.43, "Vzz_axis": "towards a neighbouring O", "isotope": "14N", "quadrupole_coupling_size_MHz": 0.995, "highest_NQR_line_MHz": 0.853}, "H1": {"Vzz_1e21_V_per_m2": 2.92, "asymmetry": 0.06, "isotope": "2H", "quadrupole_coupling_size_MHz": 0.201, "highest_NQR_line_MHz": 0.154}, "H2": {"Vzz_1e21_V_per_m2": 2.93, "asymmetry": 0.06, "isotope": "2H", "quadrupole_coupling_size_MHz": 0.202, "highest_NQR_line_MHz": 0.155}, "H3": {"Vzz_1e21_V_per_m2": 2.89, "asymmetry": 0.06, "isotope": "2H", "quadrupole_coupling_size_MHz": 0.199, "highest_NQR_line_MHz": 0.153}, "H4": {"Vzz_1e21_V_per_m2": 2.92, "asymmetry": 0.07, "isotope": "2H", "quadrupole_coupling_size_MHz": 0.201, "highest_NQR_line_MHz": 0.155}, "S1": {"Vzz_1e21_V_per_m2": 19.7, "asymmetry": 0.85, "isotope": "33S", "quadrupole_coupling_size_MHz": 33.1, "highest_NQR_line_MHz": 18.4}, "S2": {"Vzz_1e21_V_per_m2": 16.8, "asymmetry": 0.67, "isotope": "33S", "quadrupole_coupling_size_MHz": 28.2, "highest_NQR_line_MHz": 15.1}}}, "structure": {"cell": {"a": 7.222, "b": 8.249, "c": 9.064, "alpha": 69.96, "beta": 69.12, "gamma": 77.76}, "sites": [["Fe", "2i", 0.1448, 0.2604, 0.0123], ["C", "2i", 0.0672, 0.5777, 0.7186], ["C", "2i", 0.1425, 0.8527, 0.635], ["C", "2i", 0.1445, 0.0203, 0.6377], ["C", "2i", 0.2542, 0.8052, 0.4903], ["C", "2i", 0.255, 0.1349, 0.4977], ["C", "2i", 0.3645, 0.0865, 0.3549], ["C", "2i", 0.3655, 0.9201, 0.3501], ["O", "2i", 0.3039, 0.922, 0.9967], ["O", "2i", 0.4722, 0.4588, 0.8517], ["N", "2i", 0.0379, 0.7214, 0.7621], ["N", "2i", 0.2073, 0.0506, 0.0177], ["N", "2i", 0.3345, 0.3822, 0.9329], ["H", "2i", 0.0615, 0.061, 0.7467], ["H", "2i", 0.257, 0.2649, 0.5], ["H", "2i", 0.4507, 0.1788, 0.2479], ["H", "2i", 0.4502, 0.88, 0.2409], ["S", "2i", 0.0354, 0.6148, 0.1658], ["S", "2i", 0.2236, 0.5931, 0.5198]], "relaxed_in": "r²SCAN+rVV10", "starting_structure": "a measured one from the Crystallography Open Database"}, "ground_state": {"method": "r²SCAN+rVV10", "program": "dft", "energy_above_hull_meV_per_atom": 427, "magnetic_order": "antiferromagnetic"}, "notes_on_the_results": {"notes": ["By Löwdin's projections, N1's p orbital along the axis of Vzz holds 1.15 electrons, and the two across it 1.42 each on average; N2's p orbital along the axis of Vzz holds 1.16 electrons, and the two across it 1.18 each on average; N3's p orbital along the axis of Vzz holds 1.13 electrons, and the two across it 1.17 each on average. These counts move charge from anions to cations, so they compare only between sites with like neighbours, and to about 0.03 electron. In our tests such counts followed large changes of a gradient, but not always those of about 10%.", "Where the asymmetry is near 1, Vzz's sign and axis say little."]}, "run_times": {"this_property": ["r²SCAN+rVV10 single point with electric field gradients (38 atoms, 96 k-points, spin-polarised): 2.7 min on 16 vCPUs (AMD EPYC).", "r²SCAN+rVV10 single point (38 atoms, 96 k-points, spin-polarised): 3.6 min on 16 vCPUs (AMD EPYC).", "Together these used 1.7 vCPU-hours."]}}